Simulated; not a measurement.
{"formula": "In2TiO5", "space_group": "Pnma", "property": "phonon spectrum", "method": {"name": "harmonic phonons by finite displacements in r²SCAN", "program": "The DFT code for the forces and phonopy 4.13 for the interpolation, with our own scripts for the force constants and sums", "known_error": "In our tests of r²SCAN on insulators without moments, the highest optical frequency at Γ, without any longitudinal shift, was typically 1.3% from the measured one (91 crystals) and the entropy at 298 K 1.2% (62), with nine in ten within about 6 and 4%, but one soft polar mode was 30% too low."}, "notes": ["The force constants are from frozen waves at 12 distinct wavevectors, on a superlattice that is at least 14 Å across.", "The LO–TO splitting is from Born charges and ε∞ found by perturbation theory with r²SCAN.", "The optical frequencies at Γ are without the shift of the longitudinal modes.", "The sums over the modes are given whether or not the crystal survives to each temperature, and leave out anharmonicity and thermal expansion.", "An instability between the calculated wavevectors could be missed, as could a weak one to a uniform strain.", "The Debye temperature is that of a Debye spectrum with the same mean frequency, and can lie far from the usual one, which rests on the sound waves.", "The dispersion's lines are in the reciprocal axes of the conventional cell, and run from Γ up to the wave that doubles the primitive cell. A point with * is interpolated, which is least sure for the lowest branches, and can make a real mode imaginary. At ζ = 0 the longitudinal modes have their shift for that direction. Only the lowest and the highest modes are listed, and … stands for the rest.", "Wavevectors q are in the reciprocal axes of the conventional cell.", "The remaining notes are on the crystal's structure and ground state.", "The gap in r²SCAN is typically 20 to 30% too narrow, by our tests."], "structure": {"cell": {"a": 7.277, "b": 3.5, "c": 14.955}, "sites": [["In", "4c", 0.0999, 0.25, 0.0835], ["In", "4c", 0.1725, 0.25, 0.7395], ["Ti", "4c", 0.1088, 0.25, 0.4222], ["O", "4c", 0.2411, 0.25, 0.3195], ["O", "4c", 0.3464, 0.25, 0.4957], ["O", "4c", 0.3714, 0.25, 0.1487], ["O", "4c", 0.4264, 0.25, 0.9545], ["O", "4c", 0.4391, 0.25, 0.6756]], "relaxed_in": "r²SCAN", "starting_structure": "a calculated one from the Materials Project"}, "values": {"has_imaginary_modes": false, "highest_frequency_cm-1": 909, "optical_frequencies_at_gamma_cm-1": [71, 73, 78, 78, 93, 95, 99, 102, 108, 118, 125, 126, 128, 132, 134, 134, 139, 142, 151, 157, 163, 165, 165, 167, 176, 190, 193, 199, 215, 222, 222, 228, 233, 251, 253, 266, 267, 279, 287, 293, 299, 306, 312, 317, 319, 324, 324, 335, 347, 354, 362, 362, 364, 368, 372, 383, 384, 384, 387, 392, 393, 403, 412, 413, 413, 423, 433, 449, 452, 455, 463, 468, 485, 487, 508, 515, 521, 549, 560, 569, 581, 594, 604, 609, 610, 610, 624, 725, 725, 734, 775, 789, 812], "highest_longitudinal_frequency_at_gamma_cm-1": 847, "frequencies_at_zone_boundary_cm-1": {"q = (0, 0, 1/2)": [39, 39, 40, 40, 72, 72, 90, 90, 95, 95, 103, 103, 110, 110, 131, 131, 132, 132, 136, 136, 156, 156, 160, 160, 167, 167, 174, 174, 204, 204, 216, 216, 219, 219, 232, 232, 247, 247, 270, 270, 290, 290, 301, 301, 303, 303, 316, 316, 326, 326, 347, 347, 355, 355, 358, 358, 377, 377, 381, 381, 389, 389, 401, 401, 409, 409, 420, 420, 436, 436, 459, 459, 461, 461, 484, 484, 516, 516, 522, 522, 558, 558, 589, 589, 596, 596, 610, 610, 620, 620, 725, 725, 780, 780, 807, 807], "q = (1/2, 0, 0)": [73, 73, 76, 76, 77, 77, 84, 84, 85, 85, 108, 108, 108, 108, 128, 128, 129, 129, 135, 135, 154, 154, 158, 158, 178, 178, 190, 190, 202, 202, 220, 220, 222, 222, 237, 237, 262, 262, 266, 266, 278, 278, 295, 295, 307, 307, 329, 329, 340, 340, 350, 350, 350, 350, 354, 354, 378, 378, 382, 382, 396, 396, 403, 403, 407, 407, 423, 423, 425, 425, 426, 426, 459, 459, 486, 486, 517, 517, 534, 534, 566, 566, 584, 584, 604, 604, 611, 611, 642, 642, 725, 725, 752, 752, 802, 802], "q = (1/2, 0, 1/2)": [75, 75, 76, 76, 78, 78, 78, 78, 92, 92, 100, 100, 112, 112, 126, 126, 129, 129, 143, 143, 148, 148, 158, 158, 184, 184, 187, 187, 194, 194, 220, 220, 230, 230, 231, 231, 259, 259, 264, 264, 285, 285, 295, 295, 307, 307, 328, 328, 341, 341, 346, 346, 358, 358, 360, 360, 367, 367, 381, 381, 396, 396, 400, 400, 411, 411, 423, 423, 424, 424, 426, 426, 460, 460, 486, 486, 518, 518, 532, 532, 569, 569, 583, 583, 611, 611, 616, 616, 626, 626, 725, 725, 756, 756, 801, 801], "q = (0, 1/2, 1/2)": [79, 79, 83, 83, 92, 92, 110, 110, 131, 131, 136, 136, 147, 147, 147, 147, 153, 153, 166, 166, 183, 183, 205, 205, 211, 211, 221, 221, 221, 221, 233, 233, 236, 236, 245, 245, 265, 265, 279, 279, 297, 297, 298, 298, 331, 331, 338, 338, 361, 361, 365, 365, 379, 379, 383, 383, 389, 389, 395, 395, 410, 410, 414, 414, 432, 432, 464, 464, 466, 466, 476, 476, 488, 488, 501, 501, 515, 515, 533, 533, 556, 556, 566, 566, 579, 579, 580, 580, 688, 688, 696, 696, 896, 896, 898, 898], "q = (0, 1/2, 0)": [81, 81, 81, 81, 92, 92, 109, 109, 132, 132, 136, 136, 147, 147, 147, 147, 150, 150, 171, 171, 185, 185, 194, 194, 214, 214, 219, 219, 223, 223, 234, 234, 243, 243, 244, 244, 264, 264, 274, 274, 298, 298, 299, 299, 329, 329, 348, 348, 352, 352, 365, 365, 377, 377, 386, 386, 388, 388, 393, 393, 407, 407, 421, 421, 432, 432, 461, 461, 471, 471, 475, 475, 485, 485, 504, 504, 515, 515, 533, 533, 556, 556, 565, 565, 578, 578, 581, 581, 688, 688, 696, 696, 896, 896, 898, 898], "q = (1/2, 1/2, 1/2)": [87, 87, 87, 87, 108, 108, 108, 108, 135, 135, 135, 135, 142, 142, 142, 142, 171, 171, 171, 171, 188, 188, 188, 188, 214, 214, 214, 214, 221, 221, 221, 221, 241, 241, 241, 241, 256, 256, 256, 256, 276, 276, 276, 276, 340, 340, 340, 340, 368, 368, 368, 368, 383, 383, 383, 383, 400, 400, 400, 400, 421, 421, 421, 421, 431, 431, 431, 431, 465, 465, 465, 465, 514, 514, 514, 514, 519, 519, 519, 519, 559, 559, 559, 559, 582, 582, 582, 582, 692, 692, 692, 692, 897, 897, 897, 897], "q = (1/2, 1/2, 0)": [88, 88, 88, 88, 108, 108, 108, 108, 134, 134, 134, 134, 142, 142, 142, 142, 171, 171, 171, 171, 191, 191, 191, 191, 212, 212, 212, 212, 222, 222, 222, 222, 239, 239, 239, 239, 258, 258, 258, 258, 274, 274, 274, 274, 346, 346, 346, 346, 363, 363, 363, 363, 381, 381, 381, 381, 408, 408, 408, 408, 416, 416, 416, 416, 430, 430, 430, 430, 466, 466, 466, 466, 513, 513, 513, 513, 520, 520, 520, 520, 558, 558, 558, 558, 582, 582, 582, 582, 692, 692, 692, 692, 897, 897, 897, 897]}, "dispersion_cm-1": {"(ζ, 0, 0)": {"ζ = 0": [0, 0, 0, 71, 73, 78, 78, 93, 95, 99, 102, 109, 118, 126, 128, 129, 132, "…", 725, 725, 734, 789, 789, 812], "ζ = 1/4*": [40, 41, 71, 72, 79, 80, 80, 89, 91, 93, 100, 101, 114, 116, 117, "…", 725, 725, 740, 769, 800, 806], "ζ = 1/2": [73, 73, 76, 76, 77, 77, 84, 84, 85, 85, 108, 108, 108, 108, 128, 128, 129, 129, 135, 135, 154, 154, 158, 158, 178, 178, 190, 190, 202, 202, "…", 611, 611, 642, 642, 725, 725, 752, 752, 802, 802]}, "(0, ζ, 0)": {"ζ = 0": [0, 0, 0, 71, 73, 78, 78, 93, 95, 99, 102, 108, 118, 125, 126, 128, 132, "…", 734, 775, 789, 812, 847], "ζ = 1/4": [66, 76, 80, 85, 88, 90, 93, 94, 105, 125, 130, 130, 130, 134, 135, "…", 727, 727, 860, 864, 893, 904], "ζ = 1/2": [81, 81, 81, 81, 92, 92, 109, 109, 132, 132, 136, 136, 147, 147, 147, 147, 150, 150, 171, 171, 185, 185, 194, 194, 214, 214, 219, 219, 223, 223, "…", 581, 581, 688, 688, 696, 696, 896, 896, 898, 898]}, "(0, 0, ζ)": {"ζ = 0": [0, 0, 0, 71, 73, 78, 79, 93, 95, 99, 102, 108, 118, 125, 126, 128, 132, "…", 725, 725, 775, 789, 798, 812], "ζ = 1/4*": [20, 20, 37, 57, 59, 88, 89, 91, 94, 98, 103, 104, 110, 116, 129, "…", 725, 725, 777, 785, 801, 810], "ζ = 1/2": [39, 39, 40, 40, 72, 72, 90, 90, 95, 95, 103, 103, 110, 110, 131, 131, 131, 131, 136, 136, 156, 156, 160, 160, 167, 167, 174, 174, 204, 204, "…", 610, 610, 620, 620, 725, 725, 780, 780, 807, 807]}}, "density_of_states": {"bin_width_cm-1": 50, "percent_of_modes": [0, 7, 11, 9, 9, 8, 6, 12, 9, 6, 7, 5, 1, 2, 2, 1, 1, 2, 1]}, "mean_frequency_cm-1": 349, "mean_frequency_by_element_cm-1": {"In": 161, "Ti": 335, "O": 427}, "debye_temperature_of_the_mean_frequency_K": 669, "widest_gap_cm-1": 0, "zero_point_energy_meV_per_atom": 64.9, "vibrational_free_energy_meV_per_atom": {"50 K": 65, "100 K": 63, "200 K": 54, "298 K": 37, "600 K": -50, "1000 K": -222}, "vibrational_entropy_J_per_K_mol_atoms": {"50 K": 1.2, "100 K": 4.8, "200 K": 12.8, "298 K": 19.8, "600 K": 34.9, "1000 K": 47.0}, "isochoric_heat_capacity_J_per_K_mol_atoms": {"50 K": 2.9, "100 K": 7.9, "200 K": 15.5, "298 K": 19.3, "600 K": 23.2, "1000 K": 24.3}, "isochoric_specific_heat_at_298_K_J_per_g_K": 0.432, "mean_on_site_force_constant_N_per_m": {"In": 226, "Ti": 412, "O": 202}, "rms_displacement_along_one_axis_at_298_K_Å": {"In": 0.069, "Ti": 0.063, "O": 0.08}, "rms_displacement_along_one_axis_at_0_K_Å": {"In": 0.034, "Ti": 0.038, "O": 0.056}, "rms_displacement_by_axis_at_298_K_Å": {"In": {"a": 0.073, "b": 0.063, "c": 0.07}, "Ti": {"a": 0.071, "b": 0.051, "c": 0.065}, "O": {"a": 0.085, "b": 0.075, "c": 0.08}}}, "ground_state": {"method": "r²SCAN", "program": "dft", "energy_above_hull_meV_per_atom": 0, "magnetic_order": "none"}, "notes_on_the_results": {"notes": ["The zone's boundary is listed only where a wave doubles the cell. The softest mode there has 66% of its kinetic energy on In, 21% on O and 13% on Ti, and moves the atoms mostly along a.", "The spectrum has no gap wider than 6 cm⁻¹."]}, "run_times": {"this_property": ["r²SCAN single point (32 atoms, 64 k-points): 51 s on 4 vCPUs (AMD EPYC).", "r²SCAN single point, 177 runs: from 18 s (32 atoms, 64 k-points) to 3.1 min (128 atoms, 16 k-points) on 16 vCPUs (AMD EPYC), summing to 3.0 h.", "r²SCAN DFPT permittivity and Born charges with their ground state (32 atoms, 42 k-points, further k-points of its own for the field's response): 39 s on 16 vCPUs (AMD EPYC).", "phonopy, phonon spectrum and thermal properties from given force constants (32 atoms): 16 s on 4 vCPUs (Intel Xeon).", "phonopy, phonon density of states from given force constants (32 atoms): 3 s on 4 vCPUs (Intel Xeon).", "phonopy, phonon dispersion from given force constants (32 atoms): 2 s on 4 vCPUs (Intel Xeon).", "Together these used 48 vCPU-hours."]}}